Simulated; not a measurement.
{"material": "amorphous Ta₀.₆Al₀.₄O₂.₁ on GaN", "family": "amorphous insulators on GaN and silicon carbide", "design": {"channel": "GaN", "host": "Ta", "guest": "Al", "share": 0.4, "nitrogen": 0}, "what": "one periodic stack of amorphous Ta₀.₆Al₀.₄O₂.₁ and GaN(0001), with two interfaces", "formula": "Al14Ga120Ta22H18N120O85", "method": "Quenched from the melt with the learned potential PET-MAD, and partly relaxed in r²SCAN with the channel's inner planes held. The barriers use this stack's line-up, HSE06 edges for the channel, and dielectric-dependent PBE0 edges for the vibrating glass. The channel is two mirrored halves, whose backs are capped with hydrogen and face each other across a gap.", "check_against_measurements": {"summary": "Barriers for holes were compared with 18 photoemission values from three groups, mostly of simple oxides on GaN. A change of insulator within one group's values was 0.63 eV off, against 1.03 eV for predicting no change, but among the metal oxides alone it was hardly better than predicting no change. Barriers for electrons failed the same check (1.6 eV off, no better than no change), and oxynitrides, the interface's own dipole and the other properties are unchecked.", "properties": {"barrier for holes": {"bar": "missed, with an error in a change of 0.63 eV, where 0.5 was allowed and predicting no change gives 1.03", "least_change_taken_as_resolved": "0.65 eV"}}, "failed": {"barrier for electrons": "an error in a change of 1.63 eV, against a bar of 0.50 and 1.60 for predicting no change"}}, "known_limit": "Against 12 measured cases on GaN and SiC, ten of this method's conduction edges were within about 0.8 eV, as often high as low. MgO's was about 3 eV too low, and that of an oxide of Al and Ti 1.5 eV too high. So a change in the barrier for electrons between insulators was no better than predicting none.", "caveats": ["By our own rule, a cell is partly crystallised if its cations' strongest Bragg peak is over half a perfect crystal's. Glassy ones have 0.15 to 0.4 of it, and some lie between.", "The hybrid's gaps of these glasses can miss those of real films by about 2 eV either way. Silica's is 9.9 eV against a measured 8.9 (Afanas'ev and Stesmans, 2000), and MgO's barriers on GaN are 2.3 eV for holes and 0.1 for electrons, against a measured 1.2 and 2.8 (Supardan and colleagues, 2019)."], "against_photoemission": "This very pair wasn't compared. In the check's Ta₂O₅ on GaN, the insulator's conduction edge over the channel's valence edge is 0.78 eV above one group's measured value, and the barrier for holes is 0.44 eV above one group's measured value. This design may miss by another amount.", "quench_ps": 13.8, "partly_crystallised": false, "strongest_bragg_peak_of_the_cations": 0.194, "barriers_ev": {"electrons": 1.653, "holes": 1.563}, "r2scan_gap_at_one_k_point_ev": 2.239, "largest_force_left_ev_angstrom": 0.076, "structure_from_learned_potential": {"lattice_angstrom": [[9.567, 5.524, 0.0], [-9.567, 5.524, 0.0], [0.0, 0.0, 46.501]], "sites_fractional": [["Ga", 0.9947, 0.5007, 0.6041], ["Ga", 0.1615, 0.8357, 0.6039], ["Ga", 0.9916, 0.9994, 0.6036], ["Ga", 0.1642, 0.3383, 0.6022], ["Ga", 0.3278, 0.6688, 0.6018], ["Ga", 0.3262, 0.1703, 0.6037], ["Ga", 0.4948, 0.4942, 0.6027], ["Ga", 0.656, 0.8238, 0.6045], ["Ga", 0.5015, 0.0057, 0.604], ["Ga", 0.6597, 0.3292, 0.6013], ["Ga", 0.8295, 0.6623, 0.601], ["Ga", 0.8276, 0.1655, 0.603], ["N", 0.1616, 0.6701, 0.5892], ["N", 0.3315, 0.0032, 0.5914], ["N", 0.1567, 0.1661, 0.5892], ["N", 0.333, 0.5041, 0.5887], ["N", 0.4963, 0.8352, 0.59], ["N", 0.494, 0.33, 0.5883], ["N", 0.6621, 0.6634, 0.5897], ["N", 0.8216, 0.9938, 0.5903], ["N", 0.6643, 0.1648, 0.5882], ["N", 0.8284, 0.4952, 0.5887], ["N", 0.9946, 0.8341, 0.5897], ["N", 0.9945, 0.3328, 0.5896], ["Ga", 0.1657, 0.6672, 0.5475], ["Ga", 0.3336, 0.0007, 0.5484], ["Ga", 0.1653, 0.1665, 0.5476], ["Ga", 0.3336, 0.5006, 0.5471], ["Ga", 0.5001, 0.834, 0.5478], ["Ga", 0.4991, 0.3328, 0.5471], ["Ga", 0.6658, 0.6665, 0.5475], ["Ga", 0.8315, 0.999, 0.5481], ["Ga", 0.6665, 0.166, 0.547], ["Ga", 0.8332, 0.4988, 0.5471], ["Ga", 0.9998, 0.834, 0.5476], ["Ga", 0.9991, 0.3333, 0.5477], ["N", 0.0, 0.5, 0.5338], ["N", 0.1667, 0.8333, 0.5338], ["N", 0.0, 0.0, 0.5338], ["N", 0.1667, 0.3333, 0.5338], ["N", 0.3333, 0.6667, 0.5338], ["N", 0.3333, 0.1667, 0.5338], ["N", 0.5, 0.5, 0.5338], ["N", 0.6667, 0.8333, 0.5338], ["N", 0.5, 0.0, 0.5338], ["N", 0.6667, 0.3333, 0.5338], ["N", 0.8333, 0.6667, 0.5338], ["N", 0.8333, 0.1667, 0.5338], ["Ga", 0.0, 0.5, 0.4917], ["Ga", 0.1667, 0.8333, 0.4917], ["Ga", 0.0, 0.0, 0.4917], ["Ga", 0.1667, 0.3333, 0.4917], ["Ga", 0.3333, 0.6667, 0.4917], ["Ga", 0.3333, 0.1667, 0.4917], ["Ga", 0.5, 0.5, 0.4917], ["Ga", 0.6667, 0.8333, 0.4917], ["Ga", 0.5, 0.0, 0.4917], ["Ga", 0.6667, 0.3333, 0.4917], ["Ga", 0.8333, 0.6667, 0.4917], ["Ga", 0.8333, 0.1667, 0.4917], ["N", 0.1667, 0.6667, 0.4779], ["N", 0.3333, 1.0, 0.4779], ["N", 0.1667, 0.1667, 0.4779], ["N", 0.3333, 0.5, 0.4779], ["N", 0.5, 0.8333, 0.4779], ["N", 0.5, 0.3333, 0.4779], ["N", 0.6667, 0.6667, 0.4779], ["N", 0.8333, 1.0, 0.4779], ["N", 0.6667, 0.1667, 0.4779], ["N", 0.8333, 0.5, 0.4779], ["N", 0.0, 0.8333, 0.4779], ["N", 1.0, 0.3333, 0.4779], ["Ga", 0.1667, 0.6667, 0.4358], ["Ga", 0.3333, 1.0, 0.4358], ["Ga", 0.1667, 0.1667, 0.4358], ["Ga", 0.3333, 0.5, 0.4358], ["Ga", 0.5, 0.8333, 0.4358], ["Ga", 0.5, 0.3333, 0.4358], ["Ga", 0.6667, 0.6667, 0.4358], ["Ga", 0.8333, 1.0, 0.4358], ["Ga", 0.6667, 0.1667, 0.4358], ["Ga", 0.8333, 0.5, 0.4358], ["Ga", 0.0, 0.8333, 0.4358], ["Ga", 1.0, 0.3333, 0.4358], ["N", 0.0, 0.5, 0.4221], ["N", 0.1667, 0.8333, 0.4221], ["N", 0.0, 0.0, 0.4221], ["N", 0.1667, 0.3333, 0.4221], ["N", 0.3333, 0.6667, 0.4221], ["N", 0.3333, 0.1667, 0.4221], ["N", 0.5, 0.5, 0.4221], ["N", 0.6667, 0.8333, 0.4221], ["N", 0.5, 0.0, 0.4221], ["N", 0.6667, 0.3333, 0.4221], ["N", 0.8333, 0.6667, 0.4221], ["N", 0.8333, 0.1667, 0.4221], ["Ga", 0.0, 0.5, 0.38], ["Ga", 0.1667, 0.8333, 0.38], ["Ga", 0.0, 0.0, 0.38], ["Ga", 0.1667, 0.3333, 0.38], ["Ga", 0.3333, 0.6667, 0.38], ["Ga", 0.3333, 0.1667, 0.38], ["Ga", 0.5, 0.5, 0.38], ["Ga", 0.6667, 0.8333, 0.38], ["Ga", 0.5, 0.0, 0.38], ["Ga", 0.6667, 0.3333, 0.38], ["Ga", 0.8333, 0.6667, 0.38], ["Ga", 0.8333, 0.1667, 0.38], ["N", 0.1667, 0.6667, 0.3662], ["N", 0.3333, 1.0, 0.3662], ["N", 0.1667, 0.1667, 0.3662], ["N", 0.3333, 0.5, 0.3662], ["N", 0.5, 0.8333, 0.3662], ["N", 0.5, 0.3333, 0.3662], ["N", 0.6667, 0.6667, 0.3662], ["N", 0.8333, 1.0, 0.3662], ["N", 0.6667, 0.1667, 0.3662], ["N", 0.8333, 0.5, 0.3662], ["N", 0.0, 0.8333, 0.3662], ["N", 1.0, 0.3333, 0.3662], ["H", 0.3333, 1.0, 0.3443], ["H", 0.1667, 0.1667, 0.3443], ["H", 0.3333, 0.5, 0.3443], ["H", 0.5, 0.8333, 0.3443], ["H", 0.6667, 0.6667, 0.3443], ["H", 0.6667, 0.1667, 0.3443], ["H", 0.8333, 0.5, 0.3443], ["H", 0.0, 0.8333, 0.3443], ["H", 1.0, 0.3333, 0.3443], ["Ga", 0.0018, 0.4997, 0.0001], ["Ga", 0.174, 0.8334, 0.9993], ["Ga", 0.0059, 0.9961, 0.9937], ["Ga", 0.1721, 0.3353, 0.001], ["Ga", 0.3387, 0.6669, 0.0003], ["Ga", 0.3418, 0.1665, 0.9994], ["Ga", 0.5057, 0.4992, 0.0003], ["Ga", 0.6765, 0.8376, 0.9999], ["Ga", 0.5043, 0.9999, 0.9998], ["Ga", 0.6744, 0.3367, 0.0028], ["Ga", 0.8421, 0.6709, 0.9994], ["Ga", 0.8362, 0.1682, 0.0038], ["N", 0.1704, 0.6637, 0.0135], ["N", 0.3397, 0.0006, 0.0138], ["N", 0.1703, 0.1644, 0.0108], ["N", 0.3392, 0.5002, 0.0138], ["N", 0.506, 0.8336, 0.0137], ["N", 0.5044, 0.3332, 0.015], ["N", 0.6728, 0.6684, 0.0128], ["N", 0.8463, 0.0039, 0.0135], ["N", 0.6678, 0.1669, 0.0152], ["N", 0.8398, 0.5046, 0.0149], ["N", 0.0067, 0.8378, 0.0131], ["N", 0.0053, 0.3357, 0.0148], ["Ga", 0.167, 0.6664, 0.0555], ["Ga", 0.3342, 0.0001, 0.0555], ["Ga", 0.166, 0.1646, 0.0544], ["Ga", 0.3343, 0.5002, 0.0558], ["Ga", 0.501, 0.8336, 0.0556], ["Ga", 0.5, 0.333, 0.0562], ["Ga", 0.6678, 0.6669, 0.0553], ["Ga", 0.8363, 0.9999, 0.0554], ["Ga", 0.6659, 0.1663, 0.0566], ["Ga", 0.8347, 0.5014, 0.0562], ["Ga", 0.001, 0.8349, 0.0548], ["Ga", 0.001, 0.3345, 0.0563], ["N", 0.0, 0.5, 0.0696], ["N", 0.1667, 0.8333, 0.0696], ["N", 0.0, 0.0, 0.0696], ["N", 0.1667, 0.3333, 0.0696], ["N", 0.3333, 0.6667, 0.0696], ["N", 0.3333, 0.1667, 0.0696], ["N", 0.5, 0.5, 0.0696], ["N", 0.6667, 0.8333, 0.0696], ["N", 0.5, 0.0, 0.0696], ["N", 0.6667, 0.3333, 0.0696], ["N", 0.8333, 0.6667, 0.0696], ["N", 0.8333, 0.1667, 0.0696], ["Ga", 0.0, 0.5, 0.1117], ["Ga", 0.1667, 0.8333, 0.1117], ["Ga", 0.0, 0.0, 0.1117], ["Ga", 0.1667, 0.3333, 0.1117], ["Ga", 0.3333, 0.6667, 0.1117], ["Ga", 0.3333, 0.1667, 0.1117], ["Ga", 0.5, 0.5, 0.1117], ["Ga", 0.6667, 0.8333, 0.1117], ["Ga", 0.5, 0.0, 0.1117], ["Ga", 0.6667, 0.3333, 0.1117], ["Ga", 0.8333, 0.6667, 0.1117], ["Ga", 0.8333, 0.1667, 0.1117], ["N", 0.1667, 0.6667, 0.1255], ["N", 0.3333, 1.0, 0.1255], ["N", 0.1667, 0.1667, 0.1255], ["N", 0.3333, 0.5, 0.1255], ["N", 0.5, 0.8333, 0.1255], ["N", 0.5, 0.3333, 0.1255], ["N", 0.6667, 0.6667, 0.1255], ["N", 0.8333, 1.0, 0.1255], ["N", 0.6667, 0.1667, 0.1255], ["N", 0.8333, 0.5, 0.1255], ["N", 0.0, 0.8333, 0.1255], ["N", 1.0, 0.3333, 0.1255], ["Ga", 0.1667, 0.6667, 0.1676], ["Ga", 0.3333, 1.0, 0.1676], ["Ga", 0.1667, 0.1667, 0.1676], ["Ga", 0.3333, 0.5, 0.1676], ["Ga", 0.5, 0.8333, 0.1676], ["Ga", 0.5, 0.3333, 0.1676], ["Ga", 0.6667, 0.6667, 0.1676], ["Ga", 0.8333, 1.0, 0.1676], ["Ga", 0.6667, 0.1667, 0.1676], ["Ga", 0.8333, 0.5, 0.1676], ["Ga", 0.0, 0.8333, 0.1676], ["Ga", 1.0, 0.3333, 0.1676], ["N", 0.0, 0.5, 0.1813], ["N", 0.1667, 0.8333, 0.1813], ["N", 0.0, 0.0, 0.1813], ["N", 0.1667, 0.3333, 0.1813], ["N", 0.3333, 0.6667, 0.1813], ["N", 0.3333, 0.1667, 0.1813], ["N", 0.5, 0.5, 0.1813], ["N", 0.6667, 0.8333, 0.1813], ["N", 0.5, 0.0, 0.1813], ["N", 0.6667, 0.3333, 0.1813], ["N", 0.8333, 0.6667, 0.1813], ["N", 0.8333, 0.1667, 0.1813], ["Ga", 0.0, 0.5, 0.2234], ["Ga", 0.1667, 0.8333, 0.2234], ["Ga", 0.0, 0.0, 0.2234], ["Ga", 0.1667, 0.3333, 0.2234], ["Ga", 0.3333, 0.6667, 0.2234], ["Ga", 0.3333, 0.1667, 0.2234], ["Ga", 0.5, 0.5, 0.2234], ["Ga", 0.6667, 0.8333, 0.2234], ["Ga", 0.5, 0.0, 0.2234], ["Ga", 0.6667, 0.3333, 0.2234], ["Ga", 0.8333, 0.6667, 0.2234], ["Ga", 0.8333, 0.1667, 0.2234], ["N", 0.1667, 0.6667, 0.2372], ["N", 0.3333, 1.0, 0.2372], ["N", 0.1667, 0.1667, 0.2372], ["N", 0.3333, 0.5, 0.2372], ["N", 0.5, 0.8333, 0.2372], ["N", 0.5, 0.3333, 0.2372], ["N", 0.6667, 0.6667, 0.2372], ["N", 0.8333, 1.0, 0.2372], ["N", 0.6667, 0.1667, 0.2372], ["N", 0.8333, 0.5, 0.2372], ["N", 0.0, 0.8333, 0.2372], ["N", 1.0, 0.3333, 0.2372], ["H", 0.3333, 1.0, 0.2591], ["H", 0.1667, 0.1667, 0.2591], ["H", 0.3333, 0.5, 0.2591], ["H", 0.5, 0.8333, 0.2591], ["H", 0.6667, 0.6667, 0.2591], ["H", 0.6667, 0.1667, 0.2591], ["H", 0.8333, 0.5, 0.2591], ["H", 0.0, 0.8333, 0.2591], ["H", 1.0, 0.3333, 0.2591], ["O", 0.1065, 0.2289, 0.6829], ["O", 0.519, 0.8466, 0.6933], ["O", 0.6882, 0.2727, 0.8592], ["O", 0.3775, 0.2629, 0.6965], ["O", 0.7196, 0.1218, 0.9081], ["O", 0.2045, 0.2103, 0.9057], ["Al", 0.1696, 0.5322, 0.6564], ["O", 0.6556, 0.0063, 0.8569], ["O", 0.4281, 0.2952, 0.8623], ["O", 0.8219, 0.1881, 0.9643], ["Al", 0.606, 0.1125, 0.8813], ["O", 0.9282, 0.3384, 0.8193], ["Ta", 0.5911, 0.4176, 0.7802], ["O", 0.2893, 0.8465, 0.6912], ["O", 0.4667, 0.376, 0.7472], ["Ta", 0.2741, 0.3278, 0.774], ["Al", 0.6229, 0.1169, 0.774], ["O", 0.5293, 0.999, 0.6443], ["Al", 0.934, 0.1971, 0.8029], ["Ta", 0.6105, 0.3757, 0.8806], ["Ta", 0.0846, 0.5982, 0.8879], ["O", 0.5783, 0.233, 0.755], ["O", 0.6993, 0.5131, 0.8503], ["O", 0.0964, 0.2314, 0.7888], ["O", 0.6319, 0.5812, 0.7993], ["O", 0.8191, 0.625, 0.6397], ["O", 0.3178, 0.6913, 0.6424], ["O", 0.0188, 0.5233, 0.6425], ["O", 0.4952, 0.4217, 0.9075], ["Ta", 0.8288, 0.4205, 0.8314], ["O", 0.0027, 0.6559, 0.9177], ["O", 0.8831, 0.6772, 0.9605], ["O", 0.6741, 0.6135, 0.6882], ["O", 0.3897, 0.1862, 0.9606], ["O", 0.3158, 0.7026, 0.7381], ["O", 0.9655, 0.4639, 0.96], ["Ta", 0.3922, 0.6915, 0.9225], ["Al", 0.7916, 0.9617, 0.857], ["Al", 0.6396, 0.6245, 0.8364], ["O", 0.8433, 0.9862, 0.7006], ["O", 0.1509, 0.3507, 0.9614], ["O", 0.3512, 0.9927, 0.739], ["Al", 0.4775, 0.8292, 0.6571], ["O", 0.5425, 0.0026, 0.9608], ["Ta", 0.32, 0.359, 0.8827], ["O", 0.7232, 0.8825, 0.962], ["O", 0.7654, 0.5408, 0.7547], ["O", 0.7961, 0.1724, 0.6951], ["Ta", 0.5316, 0.3375, 0.9417], ["Ta", 0.8402, 0.1177, 0.7341], ["O", 0.1361, 0.7734, 0.8622], ["Al", 0.5055, 0.9463, 0.8345], ["O", 0.7465, 0.3819, 0.6861], ["Ta", 0.4284, 0.881, 0.7236], ["O", 0.0198, 0.8346, 0.7593], ["O", 0.5286, 0.0308, 0.8029], ["Al", 0.051, 0.8173, 0.9417], ["O", 0.1817, 0.5545, 0.8559], ["Al", 0.0747, 0.9969, 0.7417], ["O", 0.6957, 0.3731, 0.963], ["O", 0.408, 0.3216, 0.7987], ["Ta", 0.3018, 0.3306, 0.6682], ["Ta", 0.3237, 0.5779, 0.8318], ["O", 0.9474, 0.045, 0.7482], ["Al", 0.8576, 0.5252, 0.9421], ["Ta", 0.1328, 0.8528, 0.6819], ["Ta", 0.2308, 0.9516, 0.8736], ["O", 0.5165, 0.1262, 0.6976], ["Ta", 0.6591, 0.1889, 0.6701], ["O", 0.9257, 0.5976, 0.8079], ["O", 0.6842, 0.3433, 0.8023], ["O", 0.6158, 0.0062, 0.7422], ["O", 0.2394, 0.1483, 0.7508], ["O", 0.2729, 0.7398, 0.9048], ["O", 0.3394, 0.5261, 0.9025], ["O", 0.0463, 0.428, 0.9079], ["O", 0.5936, 0.7685, 0.6441], ["O", 0.1886, 0.8311, 0.9613], ["O", 0.6275, 0.2757, 0.6389], ["Al", 0.5447, 0.6135, 0.666], ["O", 0.0459, 0.5741, 0.7535], ["O", 0.9479, 0.0193, 0.8805], ["O", 0.9755, 0.6857, 0.6947], ["O", 0.9796, 0.3103, 0.7341], ["O", 0.2927, 0.4952, 0.7954], ["O", 0.1158, 0.9795, 0.7049], ["O", 0.1833, 0.3028, 0.8527], ["O", 0.4255, 0.999, 0.8641], ["O", 0.5124, 0.4745, 0.9614], ["O", 0.2931, 0.2024, 0.6406], ["O", 0.3566, 0.6628, 0.961], ["O", 0.0264, 0.9682, 0.9532], ["O", 0.9543, 0.005, 0.6426], ["Ta", 0.4197, 0.1877, 0.7297], ["Ta", 0.9951, 0.3119, 0.9411], ["O", 0.4158, 0.7667, 0.8269], ["O", 0.1428, 0.8706, 0.6426], ["O", 0.2546, 0.4211, 0.7406], ["O", 0.9439, 0.1311, 0.9281], ["O", 0.4572, 0.5458, 0.8497], ["Ta", 0.942, 0.6469, 0.7693], ["Al", 0.0662, 0.1193, 0.8521], ["Al", 0.0438, 0.0526, 0.9167], ["O", 0.1713, 0.0394, 0.8489], ["O", 0.8183, 0.1653, 0.6435], ["O", 0.5676, 0.8416, 0.9154], ["O", 0.3792, 0.5209, 0.6823], ["O", 0.9245, 0.5141, 0.8653], ["O", 0.1884, 0.394, 0.6405], ["Ta", 0.6909, 0.0114, 0.941], ["O", 0.8036, 0.1546, 0.7756], ["O", 0.1375, 0.5265, 0.6935], ["O", 0.1284, 0.9384, 0.908], ["O", 0.7229, 0.793, 0.8464], ["Ta", 0.8028, 0.5651, 0.6766], ["Ta", 0.9231, 0.1069, 0.6704], ["Ta", 0.1473, 0.5025, 0.7316], ["O", 0.9177, 0.0798, 0.8301], ["O", 0.5309, 0.2027, 0.9047], ["O", 0.7316, 0.4591, 0.9137], ["O", 0.489, 0.4711, 0.6418]]}, "structure_after_r2scan": {"lattice_angstrom": [[9.567, 5.524, 0.0], [-9.567, 5.524, 0.0], [0.0, 0.0, 46.501]], "sites_fractional": [["Ga", 0.9941, 0.5005, 0.6034], ["Ga", 0.162, 0.8355, 0.6039], ["Ga", 0.9925, 0.9982, 0.6032], ["Ga", 0.1648, 0.3374, 0.6023], ["Ga", 0.3275, 0.6664, 0.6019], ["Ga", 0.3269, 0.1684, 0.6036], ["Ga", 0.4947, 0.4933, 0.6018], ["Ga", 0.6575, 0.8219, 0.6048], ["Ga", 0.501, 0.0022, 0.6044], ["Ga", 0.6643, 0.3339, 0.6027], ["Ga", 0.8322, 0.665, 0.5999], ["Ga", 0.83, 0.1662, 0.6037], ["N", 0.1621, 0.6692, 0.5894], ["N", 0.3328, 0.0019, 0.5912], ["N", 0.1582, 0.1663, 0.5893], ["N", 0.3325, 0.5027, 0.5884], ["N", 0.4971, 0.8331, 0.5903], ["N", 0.4968, 0.3285, 0.5887], ["N", 0.6623, 0.6629, 0.5891], ["N", 0.8218, 0.9939, 0.5904], ["N", 0.6646, 0.1667, 0.5899], ["N", 0.8298, 0.4963, 0.588], ["N", 0.9977, 0.836, 0.5889], ["N", 0.9955, 0.3329, 0.5896], ["Ga", 0.1657, 0.6671, 0.5476], ["Ga", 0.3337, 0.0005, 0.5484], ["Ga", 0.1654, 0.1667, 0.5476], ["Ga", 0.3333, 0.5005, 0.547], ["Ga", 0.5002, 0.8337, 0.5479], ["Ga", 0.4999, 0.3324, 0.5472], ["Ga", 0.6658, 0.6667, 0.5473], ["Ga", 0.8314, 0.9991, 0.5481], ["Ga", 0.6665, 0.1667, 0.5478], ["Ga", 0.8331, 0.4988, 0.5468], ["Ga", 0.0005, 0.8344, 0.5472], ["Ga", 0.9993, 0.3333, 0.5477], ["N", 0.0, 0.5, 0.5338], ["N", 0.1667, 0.8333, 0.5338], ["N", 0.0, 0.0, 0.5338], ["N", 0.1667, 0.3333, 0.5338], ["N", 0.3333, 0.6667, 0.5338], ["N", 0.3333, 0.1667, 0.5338], ["N", 0.5, 0.5, 0.5338], ["N", 0.6667, 0.8333, 0.5338], ["N", 0.5, 0.0, 0.5338], ["N", 0.6667, 0.3333, 0.5338], ["N", 0.8333, 0.6667, 0.5338], ["N", 0.8333, 0.1667, 0.5338], ["Ga", 0.0, 0.5, 0.4917], ["Ga", 0.1667, 0.8333, 0.4917], ["Ga", 0.0, 0.0, 0.4917], ["Ga", 0.1667, 0.3333, 0.4917], ["Ga", 0.3333, 0.6667, 0.4917], ["Ga", 0.3333, 0.1667, 0.4917], ["Ga", 0.5, 0.5, 0.4917], ["Ga", 0.6667, 0.8333, 0.4917], ["Ga", 0.5, 0.0, 0.4917], ["Ga", 0.6667, 0.3333, 0.4917], ["Ga", 0.8333, 0.6667, 0.4917], ["Ga", 0.8333, 0.1667, 0.4917], ["N", 0.1667, 0.6667, 0.4779], ["N", 0.3333, 1.0, 0.4779], ["N", 0.1667, 0.1667, 0.4779], ["N", 0.3333, 0.5, 0.4779], ["N", 0.5, 0.8333, 0.4779], ["N", 0.5, 0.3333, 0.4779], ["N", 0.6667, 0.6667, 0.4779], ["N", 0.8333, 1.0, 0.4779], ["N", 0.6667, 0.1667, 0.4779], ["N", 0.8333, 0.5, 0.4779], ["N", 0.0, 0.8333, 0.4779], ["N", 1.0, 0.3333, 0.4779], ["Ga", 0.1667, 0.6667, 0.4358], ["Ga", 0.3333, 1.0, 0.4358], ["Ga", 0.1667, 0.1667, 0.4358], ["Ga", 0.3333, 0.5, 0.4358], ["Ga", 0.5, 0.8333, 0.4358], ["Ga", 0.5, 0.3333, 0.4358], ["Ga", 0.6667, 0.6667, 0.4358], ["Ga", 0.8333, 1.0, 0.4358], ["Ga", 0.6667, 0.1667, 0.4358], ["Ga", 0.8333, 0.5, 0.4358], ["Ga", 0.0, 0.8333, 0.4358], ["Ga", 1.0, 0.3333, 0.4358], ["N", 0.0, 0.5, 0.4221], ["N", 0.1667, 0.8333, 0.4221], ["N", 0.0, 0.0, 0.4221], ["N", 0.1667, 0.3333, 0.4221], ["N", 0.3333, 0.6667, 0.4221], ["N", 0.3333, 0.1667, 0.4221], ["N", 0.5, 0.5, 0.4221], ["N", 0.6667, 0.8333, 0.4221], ["N", 0.5, 0.0, 0.4221], ["N", 0.6667, 0.3333, 0.4221], ["N", 0.8333, 0.6667, 0.4221], ["N", 0.8333, 0.1667, 0.4221], ["Ga", 0.0, 0.5, 0.38], ["Ga", 0.1667, 0.8333, 0.38], ["Ga", 0.0, 0.0, 0.38], ["Ga", 0.1667, 0.3333, 0.38], ["Ga", 0.3333, 0.6667, 0.38], ["Ga", 0.3333, 0.1667, 0.38], ["Ga", 0.5, 0.5, 0.38], ["Ga", 0.6667, 0.8333, 0.38], ["Ga", 0.5, 0.0, 0.38], ["Ga", 0.6667, 0.3333, 0.38], ["Ga", 0.8333, 0.6667, 0.38], ["Ga", 0.8333, 0.1667, 0.38], ["N", 0.1667, 0.6667, 0.3662], ["N", 0.3333, 1.0, 0.3662], ["N", 0.1667, 0.1667, 0.3662], ["N", 0.3333, 0.5, 0.3662], ["N", 0.5, 0.8333, 0.3662], ["N", 0.5, 0.3333, 0.3662], ["N", 0.6667, 0.6667, 0.3662], ["N", 0.8333, 1.0, 0.3662], ["N", 0.6667, 0.1667, 0.3662], ["N", 0.8333, 0.5, 0.3662], ["N", 0.0, 0.8333, 0.3662], ["N", 1.0, 0.3333, 0.3662], ["H", 0.3333, 1.0, 0.3443], ["H", 0.1667, 0.1667, 0.3443], ["H", 0.3333, 0.5, 0.3443], ["H", 0.5, 0.8333, 0.3443], ["H", 0.6667, 0.6667, 0.3443], ["H", 0.6667, 0.1667, 0.3443], ["H", 0.8333, 0.5, 0.3443], ["H", 0.0, 0.8333, 0.3443], ["H", 1.0, 0.3333, 0.3443], ["Ga", 0.0, 0.4988, 0.9999], ["Ga", 0.1709, 0.8321, 0.9991], ["Ga", 0.0021, 0.9939, 0.9941], ["Ga", 0.1686, 0.3334, 0.001], ["Ga", 0.3364, 0.6671, 0.001], ["Ga", 0.3392, 0.1665, 0.0003], ["Ga", 0.5037, 0.504, 0.0026], ["Ga", 0.6737, 0.8374, 0.9998], ["Ga", 0.5039, 0.9997, 0.9998], ["Ga", 0.6736, 0.3381, 0.0044], ["Ga", 0.84, 0.669, 0.9991], ["Ga", 0.8335, 0.1685, 0.0031], ["N", 0.168, 0.6633, 0.0136], ["N", 0.3381, 0.0, 0.0134], ["N", 0.1677, 0.1631, 0.0112], ["N", 0.3345, 0.4989, 0.0144], ["N", 0.5045, 0.8335, 0.014], ["N", 0.5026, 0.3354, 0.0153], ["N", 0.6734, 0.6704, 0.0134], ["N", 0.8436, 0.0044, 0.0132], ["N", 0.6663, 0.1673, 0.0154], ["N", 0.8407, 0.5057, 0.0154], ["N", 0.0041, 0.8364, 0.0131], ["N", 0.0028, 0.335, 0.0146], ["Ga", 0.1664, 0.6662, 0.0555], ["Ga", 0.334, 0.9996, 0.0554], ["Ga", 0.1654, 0.1645, 0.0545], ["Ga", 0.3331, 0.4999, 0.0562], ["Ga", 0.501, 0.8336, 0.0557], ["Ga", 0.4996, 0.3332, 0.0566], ["Ga", 0.6687, 0.6679, 0.0556], ["Ga", 0.836, 0.0002, 0.0552], ["Ga", 0.6658, 0.1659, 0.0567], ["Ga", 0.8354, 0.5022, 0.0565], ["Ga", 0.0006, 0.8346, 0.0548], ["Ga", 0.0005, 0.3344, 0.0562], ["N", 0.0, 0.5, 0.0696], ["N", 0.1667, 0.8333, 0.0696], ["N", 0.0, 0.0, 0.0696], ["N", 0.1667, 0.3333, 0.0696], ["N", 0.3333, 0.6667, 0.0696], ["N", 0.3333, 0.1667, 0.0696], ["N", 0.5, 0.5, 0.0696], ["N", 0.6667, 0.8333, 0.0696], ["N", 0.5, 0.0, 0.0696], ["N", 0.6667, 0.3333, 0.0696], ["N", 0.8333, 0.6667, 0.0696], ["N", 0.8333, 0.1667, 0.0696], ["Ga", 0.0, 0.5, 0.1117], ["Ga", 0.1667, 0.8333, 0.1117], ["Ga", 0.0, 0.0, 0.1117], ["Ga", 0.1667, 0.3333, 0.1117], ["Ga", 0.3333, 0.6667, 0.1117], ["Ga", 0.3333, 0.1667, 0.1117], ["Ga", 0.5, 0.5, 0.1117], ["Ga", 0.6667, 0.8333, 0.1117], ["Ga", 0.5, 0.0, 0.1117], ["Ga", 0.6667, 0.3333, 0.1117], ["Ga", 0.8333, 0.6667, 0.1117], ["Ga", 0.8333, 0.1667, 0.1117], ["N", 0.1667, 0.6667, 0.1255], ["N", 0.3333, 1.0, 0.1255], ["N", 0.1667, 0.1667, 0.1255], ["N", 0.3333, 0.5, 0.1255], ["N", 0.5, 0.8333, 0.1255], ["N", 0.5, 0.3333, 0.1255], ["N", 0.6667, 0.6667, 0.1255], ["N", 0.8333, 1.0, 0.1255], ["N", 0.6667, 0.1667, 0.1255], ["N", 0.8333, 0.5, 0.1255], ["N", 0.0, 0.8333, 0.1255], ["N", 1.0, 0.3333, 0.1255], ["Ga", 0.1667, 0.6667, 0.1676], ["Ga", 0.3333, 1.0, 0.1676], ["Ga", 0.1667, 0.1667, 0.1676], ["Ga", 0.3333, 0.5, 0.1676], ["Ga", 0.5, 0.8333, 0.1676], ["Ga", 0.5, 0.3333, 0.1676], ["Ga", 0.6667, 0.6667, 0.1676], ["Ga", 0.8333, 1.0, 0.1676], ["Ga", 0.6667, 0.1667, 0.1676], ["Ga", 0.8333, 0.5, 0.1676], ["Ga", 0.0, 0.8333, 0.1676], ["Ga", 1.0, 0.3333, 0.1676], ["N", 0.0, 0.5, 0.1813], ["N", 0.1667, 0.8333, 0.1813], ["N", 0.0, 0.0, 0.1813], ["N", 0.1667, 0.3333, 0.1813], ["N", 0.3333, 0.6667, 0.1813], ["N", 0.3333, 0.1667, 0.1813], ["N", 0.5, 0.5, 0.1813], ["N", 0.6667, 0.8333, 0.1813], ["N", 0.5, 0.0, 0.1813], ["N", 0.6667, 0.3333, 0.1813], ["N", 0.8333, 0.6667, 0.1813], ["N", 0.8333, 0.1667, 0.1813], ["Ga", 0.0, 0.5, 0.2234], ["Ga", 0.1667, 0.8333, 0.2234], ["Ga", 0.0, 0.0, 0.2234], ["Ga", 0.1667, 0.3333, 0.2234], ["Ga", 0.3333, 0.6667, 0.2234], ["Ga", 0.3333, 0.1667, 0.2234], ["Ga", 0.5, 0.5, 0.2234], ["Ga", 0.6667, 0.8333, 0.2234], ["Ga", 0.5, 0.0, 0.2234], ["Ga", 0.6667, 0.3333, 0.2234], ["Ga", 0.8333, 0.6667, 0.2234], ["Ga", 0.8333, 0.1667, 0.2234], ["N", 0.1667, 0.6667, 0.2372], ["N", 0.3333, 1.0, 0.2372], ["N", 0.1667, 0.1667, 0.2372], ["N", 0.3333, 0.5, 0.2372], ["N", 0.5, 0.8333, 0.2372], ["N", 0.5, 0.3333, 0.2372], ["N", 0.6667, 0.6667, 0.2372], ["N", 0.8333, 1.0, 0.2372], ["N", 0.6667, 0.1667, 0.2372], ["N", 0.8333, 0.5, 0.2372], ["N", 0.0, 0.8333, 0.2372], ["N", 1.0, 0.3333, 0.2372], ["H", 0.3333, 1.0, 0.2591], ["H", 0.1667, 0.1667, 0.2591], ["H", 0.3333, 0.5, 0.2591], ["H", 0.5, 0.8333, 0.2591], ["H", 0.6667, 0.6667, 0.2591], ["H", 0.6667, 0.1667, 0.2591], ["H", 0.8333, 0.5, 0.2591], ["H", 0.0, 0.8333, 0.2591], ["H", 1.0, 0.3333, 0.2591], ["O", 0.1027, 0.2182, 0.6818], ["O", 0.5039, 0.8217, 0.6935], ["O", 0.6683, 0.2357, 0.8593], ["O", 0.3558, 0.2401, 0.6972], ["O", 0.6842, 0.0979, 0.9062], ["O", 0.1791, 0.202, 0.9065], ["Al", 0.1618, 0.5246, 0.6561], ["O", 0.6436, 0.9683, 0.8533], ["O", 0.4035, 0.2804, 0.862], ["O", 0.8142, 0.1877, 0.9637], ["Al", 0.5772, 0.06, 0.8762], ["O", 0.907, 0.3009, 0.8207], ["Ta", 0.5744, 0.3872, 0.7813], ["O", 0.2699, 0.8136, 0.6928], ["O", 0.4503, 0.3485, 0.7477], ["Ta", 0.2549, 0.2925, 0.7739], ["Al", 0.6096, 0.088, 0.7717], ["O", 0.5317, 0.9958, 0.6444], ["Al", 0.9158, 0.1633, 0.803], ["Ta", 0.5723, 0.3199, 0.8807], ["Ta", 0.0776, 0.5988, 0.8863], ["O", 0.5652, 0.2086, 0.7551], ["O", 0.6712, 0.4692, 0.8535], ["O", 0.0766, 0.1976, 0.7883], ["O", 0.6095, 0.5453, 0.802], ["O", 0.8308, 0.6388, 0.638], ["O", 0.3155, 0.6832, 0.6427], ["O", 0.0087, 0.5159, 0.6426], ["O", 0.4672, 0.3794, 0.9086], ["Ta", 0.8112, 0.3873, 0.8327], ["O", 0.9814, 0.6409, 0.9168], ["O", 0.8723, 0.6675, 0.9599], ["O", 0.6714, 0.5644, 0.6843], ["O", 0.3869, 0.1971, 0.9614], ["O", 0.2948, 0.6651, 0.7389], ["O", 0.9594, 0.457, 0.9598], ["Ta", 0.3854, 0.6819, 0.9237], ["Al", 0.7815, 0.9277, 0.8562], ["Al", 0.6208, 0.5878, 0.839], ["O", 0.8544, 0.9684, 0.7005], ["O", 0.1417, 0.3378, 0.9614], ["O", 0.3494, 0.9708, 0.7376], ["Al", 0.4783, 0.8222, 0.6569], ["O", 0.5422, 0.0021, 0.9612], ["Ta", 0.2999, 0.3477, 0.8833], ["O", 0.7132, 0.8756, 0.9617], ["O", 0.7472, 0.5125, 0.7567], ["O", 0.7648, 0.1171, 0.6946], ["Ta", 0.527, 0.3594, 0.9458], ["Ta", 0.8246, 0.0753, 0.7343], ["O", 0.1313, 0.7724, 0.8661], ["Al", 0.4923, 0.9049, 0.8298], ["O", 0.7809, 0.3621, 0.6912], ["Ta", 0.408, 0.8429, 0.7242], ["O", 0.0119, 0.7993, 0.76], ["O", 0.5118, 0.9969, 0.7997], ["Al", 0.0394, 0.8079, 0.9411], ["O", 0.1803, 0.5525, 0.8557], ["Al", 0.0581, 0.9599, 0.7426], ["O", 0.6914, 0.3844, 0.9656], ["O", 0.3872, 0.2845, 0.7987], ["Ta", 0.3004, 0.3234, 0.6681], ["Ta", 0.3069, 0.5474, 0.8304], ["O", 0.924, 0.998, 0.7506], ["Al", 0.8457, 0.5122, 0.9415], ["Ta", 0.1172, 0.8246, 0.6813], ["Ta", 0.2468, 0.9591, 0.8769], ["O", 0.5185, 0.1356, 0.6964], ["Ta", 0.6708, 0.19, 0.6727], ["O", 0.909, 0.562, 0.8083], ["O", 0.664, 0.3121, 0.8039], ["O", 0.6019, 0.9741, 0.7414], ["O", 0.2225, 0.1145, 0.751], ["O", 0.2614, 0.7257, 0.9069], ["O", 0.3379, 0.5148, 0.9045], ["O", 0.0443, 0.4252, 0.9082], ["O", 0.5963, 0.7614, 0.6447], ["O", 0.1751, 0.8207, 0.9612], ["O", 0.6815, 0.3343, 0.6429], ["Al", 0.5519, 0.6005, 0.6657], ["O", 0.0208, 0.5249, 0.7538], ["O", 0.9336, 0.9986, 0.8812], ["O", 0.9622, 0.6521, 0.6907], ["O", 0.9625, 0.2658, 0.7315], ["O", 0.2709, 0.4568, 0.7948], ["O", 0.1003, 0.9456, 0.7059], ["O", 0.1632, 0.2871, 0.8531], ["O", 0.4068, 0.9426, 0.858], ["O", 0.5104, 0.4996, 0.9627], ["O", 0.2969, 0.1956, 0.6408], ["O", 0.3499, 0.6574, 0.9621], ["O", 0.0133, 0.9599, 0.9535], ["O", 0.9524, 0.9932, 0.6421], ["Ta", 0.4068, 0.1661, 0.7293], ["Ta", 0.99, 0.3075, 0.9405], ["O", 0.4157, 0.729, 0.8205], ["O", 0.1464, 0.8632, 0.6425], ["O", 0.2367, 0.3864, 0.7399], ["O", 0.9203, 0.1179, 0.9277], ["O", 0.4389, 0.5225, 0.851], ["Ta", 0.9269, 0.6105, 0.7696], ["Al", 0.0556, 0.1006, 0.8531], ["Al", 0.0264, 0.0398, 0.9171], ["O", 0.1737, 0.0343, 0.8524], ["O", 0.828, 0.1685, 0.6441], ["O", 0.5601, 0.83, 0.9158], ["O", 0.3903, 0.5092, 0.6839], ["O", 0.9136, 0.49, 0.8651], ["O", 0.1864, 0.39, 0.6407], ["Ta", 0.6875, 0.0078, 0.9402], ["O", 0.7895, 0.1247, 0.7752], ["O", 0.1291, 0.4992, 0.6929], ["O", 0.1229, 0.9323, 0.9092], ["O", 0.7169, 0.7559, 0.8491], ["Ta", 0.7991, 0.5219, 0.6692], ["Ta", 0.9215, 0.0926, 0.6701], ["Ta", 0.1281, 0.4651, 0.7309], ["O", 0.9077, 0.0469, 0.8299], ["O", 0.4525, 0.118, 0.8933], ["O", 0.6967, 0.4092, 0.9152], ["O", 0.4814, 0.4635, 0.6404]]}, "definitions": "The barrier for holes is the channel's valence edge less the insulator's, and that for electrons is the insulator's conduction edge less the channel's. By our own rule, the glass's valence edge passes over one filled level for every 20 anions, which in oxides usually puts it 0.2 to 0.7 eV under the highest, and with nitrogen can put it further. Its conduction edge passes over up to as many empty levels that are spread over fewer than ten atoms.", "run_times": ["r²SCAN and HSE06 on the channel's crystal (4 atoms): 11 s on 16 vCPUs (Intel Xeon).", "melt, quench and vibrations of the glass with PET-MAD, 6 runs (105 atoms): 1,544 to 1,998 s each on 4 vCPUs (AMD EPYC, Intel Xeon).", "r²SCAN relaxation of the glass in the DFT code, 6 runs (105 atoms): 143 to 488 s each on 16 vCPUs (AMD EPYC).", "levels of the glass in the DFT code, once with HSE06 and twice with dielectric-dependent PBE0, 6 runs (105 atoms): 181 to 343 s each on 16 vCPUs (AMD EPYC).", "melt and quench of the insulator on the channel with PET-MAD, 10 runs (289 atoms): 685 to 1,797 s each on 16 vCPUs (AMD EPYC, Intel Xeon).", "r²SCAN relaxation of the stack in the DFT code, 10 runs (379 atoms): 431 to 645 s each on 16 vCPUs (AMD EPYC, Intel Xeon)."]}